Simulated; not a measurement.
{"formula": "Rb2SnI6", "space_group": "Fm-3m", "property": "band gap", "method": {"name": "HSE06, without phonons or spin–orbit coupling, but for the values that name the coupling", "program": "dft", "known_error": "In our tests on 31 oxides and halides of Zn, Cd, Ga, In, Ge, Sn or Sb, HSE06's gap was nearly always narrower than the measured one, by 0.55 eV on average."}, "notes": ["The change that spin–orbit coupling makes to the gap is from HSE06 made self-consistent with it.", "The remaining notes are on the crystal's structure and ground state.", "A real form can lie above another if it is made at high pressure or temperature. DFT can also misrank two forms, as r²SCAN puts rutile above anatase, and hcp Co above bcc.", "The ground state's two gaps alone don't show whether spin–orbit coupling has inverted the bands."], "structure": {"cell": {"a": 11.505}, "sites": [["Rb", "8c", 0.25, 0.25, 0.25], ["Sn", "4a", 0, 0, 0], ["I", "24e", 0.2489, 0, 0]], "relaxed_in": "r²SCAN+rVV10", "starting_structure": "a measured one from the Crystallography Open Database"}, "values": {"band_gap_eV": 0.68, "gap_type": "direct", "valence_top_at": "Γ", "conduction_bottom_at": "Γ", "least_direct_gap_eV": 0.68, "band_gap_with_spin_orbit_eV": 0.54, "least_direct_gap_with_spin_orbit_eV": 0.54}, "ground_state": {"method": "r²SCAN+rVV10", "program": "dft", "energy_above_hull_meV_per_atom": 11, "band_gap_eV": 0.18, "band_gap_with_spin_orbit_eV": 0.11, "magnetic_order": "none"}, "notes_on_the_results": {"notes": ["The remaining notes are on the crystal's structure and ground state.", "The crystal lies 11 meV per atom above another structure of this formula, one from Alexandria in space group P2_1/c."]}, "run_times": {"this_property": ["HSE06 single point (9 atoms, 4×4×4 k-mesh): 24 s on 16 vCPUs (AMD EPYC).", "HSE06 single point with band energies, 3 runs (9 atoms): from 21 s (3×3×3 k-mesh, bands at 2 k-points) to 45 s (4×4×4 k-mesh, bands at 2 k-points) on 16 vCPUs (AMD EPYC), summing to 93 s.", "HSE06+SOC single point (9 atoms, 3×3×3 k-mesh): 79 s on 16 vCPUs (AMD EPYC).", "HSE06+SOC single point with band energies (9 atoms, 3×3×3 k-mesh, bands at 2 k-points): 61 s on 32 vCPUs (AMD EPYC).", "Together these used 85 vCPU-minutes."]}}